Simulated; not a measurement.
{"material": "amorphous La₀.₇Al₀.₃O₀.₉₁N₀.₃₉ on monolayer MoTe₂", "family": "amorphous insulators on monolayer channels", "design": {"channel": "MoTe2", "host": "La", "guest": "Al", "share": 0.3, "nitrogen": 0.3}, "what": "one periodic stack of amorphous La₀.₇Al₀.₃O₀.₉₁N₀.₃₉ and monolayer MoTe₂, with two interfaces", "formula": "Al18La42Mo12H8N24O58Te24", "method": "A stack is periodic, with one perfect trigonal prismatic sheet of 12 formula units between the two faces of a film of the insulator. The film was melted and quenched alone by the learned potential PET-MAD, with every mass set to 25 u, and four hydrogens on each face, which extra anions balance (two H₂O in an oxide). Restraints kept it within 21 Å, the anions apart, and each hydrogen on an anion near its face. That potential, with D3's dispersion, laid the sheet on the film and set the stack's height. Then r²SCAN+rVV10 relaxed its atoms for up to about eight steps at Γ, and r²SCAN at one other k-point lined up the sheet and the film's middle by the potentials at their atoms. The insulator's edges are medians over 6 cells of the glass alone, which PET-MAD quenched and r²SCAN relaxed. They are from PBE0 with 1/ε∞ of exact exchange, in one snapshot of PET-MAD's zero-point and 300 K vibrations. The sheet is cut from the 2H crystal, as r²SCAN+rVV10 relaxes that. Its edges are the free sheet's in HSE06, each moved as spin–orbit coupling moves r²SCAN's. The code is our DFT code, but for the crystal, the spin–orbit shifts and the glass's ε∞, which are VASP's.", "check_against_measurements": {"summary": "This method failed its check, against 20 barriers for holes by photoemission on MoS₂ and WS₂ of one or more layers. A change of insulator was 1.31 eV off (root mean square), where 0.5 was allowed and predicting no change gives 1.28. The values were 1.0 eV off, and the worst, one each of TiO₂ and ZnO, 2.5 eV. Three changes of channel on silica were 0.95 eV off, against 0.57. Six conduction edges by internal photoemission were from 0.4 eV too low to 1.4 eV too high. These figures are from before hydrogen was tethered to the anions in the melt. The channel's gap, which the barrier for electrons subtracts, is unchecked, as are the density, the permittivity and the bonds.", "properties": {}}, "caveats": ["The barriers rest on the dipoles of the film's faces, which the potential and the assumed amount of hydrogen set, and the standard errors leave that out. The potential feels no long-range field, and nothing keeps a film unpolarised. So a stack's barriers are for the film's middle, between faces whose own can differ by 2 eV. An insulator that is grown on a sheet may meet it quite differently, and its screening of the sheet's gap isn't included.", "A stack has a gap if r²SCAN gives it over 0.3 eV at its one k-point. The others are averaged in, and the mean is unsound if they are the majority.", "By our own rule, a cell is partly crystallised if its cations' strongest Bragg peak is over half a perfect crystal's. Glassy ones have 0.15 to 0.4 of it, and some lie between.", "The hybrid's gaps of these glasses can miss those of real films by about 2 eV either way. Silica's is 9.9 eV against a measured 8.9 (Afanas'ev and Stesmans, 2000).", "The quick quench leaves defects in some films, such as molecules of water, or silicon with under four anions."], "this_stack": {"electron_barrier_ev": null, "hole_barrier_ev": null, "r2scan_gap_at_one_k_point_ev": 0.105}, "mean_of_all_stacks": {"electron_barrier_ev": null, "hole_barrier_ev": null, "percent_with_a_gap": 25.0}, "partly_crystallised": false, "strongest_bragg_peak_of_the_cations": 0.17, "closest_pair_across_without_hydrogen": {"atoms": "Te–O", "angstrom": 2.92}, "hydrogens_on_no_anion": 0, "oxygens_with_two_or_more_hydrogens": 0, "quench_ps": 15.3, "structure_from_learned_potential": {"lattice_angstrom": [[12.271, 0.0, 0.0], [-6.135, 10.627, 0.0], [0.0, 0.0, 27.57]], "sites_fractional": [["Mo", 0.1937, 0.6427, 0.0612], ["Te", 0.8599, 0.3092, 0.9953], ["Te", 0.8608, 0.3082, 0.1263], ["Mo", 0.3603, 0.9785, 0.0614], ["Te", 0.0272, 0.6433, 0.9962], ["Te", 0.0265, 0.6427, 0.1258], ["Mo", 0.1912, 0.1376, 0.0612], ["Te", 0.8589, 0.8074, 0.9954], ["Te", 0.8603, 0.8119, 0.1266], ["Mo", 0.3607, 0.4797, 0.0625], ["Te", 0.0272, 0.1424, 0.9948], ["Te", 0.026, 0.1419, 0.1234], ["Mo", 0.5288, 0.8102, 0.0612], ["Te", 0.1954, 0.4779, 0.9959], ["Te", 0.1926, 0.4762, 0.1271], ["Mo", 0.5283, 0.3067, 0.061], ["Te", 0.1923, 0.9743, 0.9955], ["Te", 0.1927, 0.9746, 0.1278], ["Mo", 0.6942, 0.6445, 0.0624], ["Te", 0.3568, 0.3077, 0.9996], ["Te", 0.3609, 0.3082, 0.1251], ["Mo", 0.8586, 0.975, 0.0596], ["Te", 0.5294, 0.644, 0.9971], ["Te", 0.5272, 0.644, 0.1278], ["Mo", 0.6924, 0.1435, 0.0608], ["Te", 0.3608, 0.8107, 0.9963], ["Te", 0.362, 0.8106, 0.1256], ["Mo", 0.8622, 0.475, 0.0613], ["Te", 0.5259, 0.1422, 0.9945], ["Te", 0.5271, 0.1427, 0.1271], ["Mo", 0.0263, 0.8105, 0.0614], ["Te", 0.697, 0.478, 0.9983], ["Te", 0.6937, 0.4742, 0.1258], ["Mo", 0.0278, 0.3113, 0.0603], ["Te", 0.6921, 0.9768, 0.9948], ["Te", 0.6947, 0.9776, 0.1256], ["O", 0.057, 0.8143, 0.6912], ["La", 0.4603, 0.2034, 0.7657], ["La", 0.1591, 0.9194, 0.2835], ["O", 0.4439, 0.6537, 0.6836], ["O", 0.8142, 0.5709, 0.704], ["La", 0.1454, 0.1658, 0.5445], ["O", 0.7067, 0.3697, 0.6303], ["O", 0.773, 0.1988, 0.4423], ["N", 0.008, 0.1958, 0.2428], ["Al", 0.1174, 0.5834, 0.2792], ["O", 0.3728, 0.2815, 0.3815], ["La", 0.6321, 0.0776, 0.5062], ["O", 0.4506, 0.3853, 0.6953], ["O", 0.975, 0.1075, 0.6045], ["Al", 0.7189, 0.628, 0.4435], ["O", 0.7554, 0.9439, 0.3357], ["O", 0.9225, 0.6023, 0.587], ["O", 0.9627, 0.2742, 0.3375], ["La", 0.0699, 0.6409, 0.6554], ["La", 0.3283, 0.9705, 0.603], ["N", 0.1899, 0.4343, 0.8126], ["N", 0.6315, 0.6482, 0.4947], ["N", 0.1048, 0.5432, 0.511], ["La", 0.3956, 0.408, 0.4696], ["N", 0.1989, 0.7376, 0.2452], ["La", 0.3071, 0.4653, 0.6118], ["Al", 0.9182, 0.2045, 0.4517], ["La", 0.9509, 0.9168, 0.6317], ["Al", 0.1995, 0.6248, 0.564], ["La", 0.9579, 0.0904, 0.3223], ["La", 0.1805, 0.2419, 0.8427], ["O", 0.3636, 0.6818, 0.5554], ["O", 0.0916, 0.6339, 0.8349], ["Al", 0.8596, 0.1206, 0.5703], ["O", 0.3602, 0.2816, 0.8677], ["La", 0.4136, 0.8028, 0.7254], ["O", 0.5681, 0.5897, 0.7729], ["La", 0.5112, 0.0018, 0.8341], ["O", 0.4899, 0.5079, 0.3231], ["O", 0.3194, 0.1469, 0.2876], ["O", 0.8571, 0.443, 0.805], ["N", 0.5514, 0.0255, 0.7483], ["O", 0.6424, 0.9136, 0.4288], ["N", 0.4159, 0.766, 0.8156], ["O", 0.2145, 0.1811, 0.4627], ["O", 0.4161, 0.7982, 0.379], ["La", 0.3383, 0.7153, 0.4691], ["Al", 0.0784, 0.0711, 0.4304], ["O", 0.0357, 0.9338, 0.4681], ["O", 0.1806, 0.6789, 0.731], ["La", 0.141, 0.8066, 0.7802], ["La", 0.0302, 0.7737, 0.5296], ["O", 0.9323, 0.4297, 0.6837], ["O", 0.1978, 0.2825, 0.3142], ["La", 0.0285, 0.4488, 0.771], ["O", 0.956, 0.5155, 0.2671], ["Al", 0.7164, 0.058, 0.7558], ["N", 0.8481, 0.2236, 0.7655], ["La", 0.5131, 0.1277, 0.2995], ["La", 0.7886, 0.866, 0.4977], ["O", 0.7105, 0.9444, 0.7985], ["Al", 0.9025, 0.7327, 0.7144], ["La", 0.9506, 0.222, 0.68], ["N", 0.3178, 0.997, 0.8063], ["N", 0.4644, 0.9063, 0.6415], ["O", 0.4339, 0.5758, 0.8824], ["La", 0.8792, 0.3984, 0.5703], ["O", 0.8156, 0.205, 0.6118], ["La", 0.4941, 0.3145, 0.6242], ["O", 0.2796, 0.2587, 0.6112], ["N", 0.601, 0.3426, 0.3237], ["O", 0.4997, 0.2161, 0.4603], ["La", 0.1677, 0.4239, 0.3631], ["O", 0.4998, 0.1425, 0.5616], ["O", 0.0177, 0.0715, 0.7043], ["La", 0.9804, 0.8031, 0.3976], ["La", 0.273, 0.6085, 0.866], ["Al", 0.5176, 0.4035, 0.3593], ["O", 0.5506, 0.5714, 0.6086], ["O", 0.5386, 0.0821, 0.3796], ["N", 0.443, 0.9402, 0.466], ["Al", 0.7776, 0.9328, 0.3971], ["O", 0.2864, 0.9095, 0.3375], ["La", 0.5439, 0.6849, 0.3713], ["La", 0.5961, 0.7302, 0.8366], ["La", 0.5151, 0.449, 0.9021], ["O", 0.5036, 0.3717, 0.5375], ["O", 0.1853, 0.3546, 0.6892], ["La", 0.616, 0.108, 0.6648], ["N", 0.7136, 0.9704, 0.5529], ["La", 0.3407, 0.4685, 0.7505], ["O", 0.1472, 0.4581, 0.273], ["N", 0.9244, 0.0686, 0.4241], ["N", 0.1737, 0.7557, 0.4263], ["La", 0.6141, 0.6125, 0.6895], ["Al", 0.256, 0.1868, 0.3391], ["La", 0.3347, 0.039, 0.4286], ["O", 0.4018, 0.1239, 0.669], ["O", 0.1365, 0.9697, 0.5829], ["La", 0.8827, 0.944, 0.762], ["O", 0.1885, 0.7584, 0.5811], ["Al", 0.7833, 0.42, 0.6866], ["N", 0.5998, 0.223, 0.8241], ["O", 0.9246, 0.7561, 0.778], ["N", 0.1256, 0.0422, 0.3674], ["O", 0.3639, 0.5574, 0.4186], ["N", 0.2419, 0.3888, 0.5282], ["O", 0.056, 0.3598, 0.4384], ["Al", 0.7421, 0.2849, 0.7864], ["Al", 0.2571, 0.7709, 0.3685], ["O", 0.6772, 0.3142, 0.7293], ["O", 0.1456, 0.5225, 0.6138], ["N", 0.8703, 0.6399, 0.4663], ["O", 0.6775, 0.1735, 0.2575], ["N", 0.6866, 0.6096, 0.8669], ["O", 0.2776, 0.253, 0.7697], ["La", 0.5424, 0.7946, 0.6014], ["O", 0.6026, 0.4922, 0.4106], ["La", 0.8126, 0.5541, 0.3035], ["O", 0.7159, 0.3378, 0.5161], ["La", 0.9988, 0.5488, 0.4368], ["N", 0.8104, 0.8003, 0.6942], ["Al", 0.1663, 0.3298, 0.2547], ["La", 0.228, 0.1817, 0.6909], ["O", 0.6768, 0.5586, 0.239], ["La", 0.7458, 0.5492, 0.8025], ["N", 0.9516, 0.2317, 0.5199], ["Al", 0.5515, 0.2676, 0.5189], ["Al", 0.5244, 0.9457, 0.4081], ["O", 0.1679, 0.6207, 0.3406], ["O", 0.977, 0.7722, 0.3126], ["N", 0.7657, 0.7732, 0.4049], ["O", 0.8555, 0.4857, 0.374], ["O", 0.7582, 0.0323, 0.6965], ["N", 0.0021, 0.0132, 0.8443], ["La", 0.7045, 0.5722, 0.5542], ["O", 0.86, 0.7957, 0.5614], ["La", 0.6857, 0.3079, 0.407], ["La", 0.4675, 0.3915, 0.2505], ["O", 0.3019, 0.3837, 0.2215], ["La", 0.8809, 0.2954, 0.263], ["Al", 0.1023, 0.3888, 0.5038], ["H", 0.168, 0.7206, 0.2101], ["H", 0.9893, 0.1475, 0.2111], ["H", 0.2936, 0.7733, 0.2426], ["H", 0.7099, 0.6169, 0.2124], ["H", 0.0212, 0.9486, 0.8593], ["H", 0.0089, 0.5894, 0.8493], ["H", 0.9303, 0.006, 0.8655], ["H", 0.2889, 0.0333, 0.834]]}, "structure_after_r2scan": {"lattice_angstrom": [[12.271, 0.0, 0.0], [-6.135, 10.627, 0.0], [0.0, 0.0, 27.57]], "sites_fractional": [["Mo", 0.2071, 0.5928, 0.057], ["Te", 0.8723, 0.259, 0.9919], ["Te", 0.8726, 0.261, 0.123], ["Mo", 0.3707, 0.9275, 0.0581], ["Te", 0.0394, 0.5948, 0.9925], ["Te", 0.0389, 0.5922, 0.1216], ["Mo", 0.2061, 0.0914, 0.0589], ["Te", 0.8707, 0.7581, 0.9925], ["Te", 0.8745, 0.7615, 0.1249], ["Mo", 0.3669, 0.4248, 0.0602], ["Te", 0.0385, 0.0923, 0.9939], ["Te", 0.0381, 0.0928, 0.1219], ["Mo", 0.54, 0.7667, 0.0597], ["Te", 0.2067, 0.4259, 0.9919], ["Te", 0.2027, 0.428, 0.1246], ["Mo", 0.5407, 0.2602, 0.0581], ["Te", 0.2047, 0.9271, 0.9923], ["Te", 0.2055, 0.9268, 0.1242], ["Mo", 0.7109, 0.5934, 0.0603], ["Te", 0.37, 0.2589, 0.9948], ["Te", 0.374, 0.2595, 0.124], ["Mo", 0.8687, 0.9229, 0.0582], ["Te", 0.5414, 0.5977, 0.9991], ["Te", 0.5383, 0.5945, 0.124], ["Mo", 0.7061, 0.093, 0.058], ["Te", 0.3742, 0.7629, 0.9929], ["Te", 0.3697, 0.7604, 0.1236], ["Mo", 0.871, 0.4249, 0.057], ["Te", 0.5391, 0.0933, 0.9927], ["Te", 0.5389, 0.0931, 0.1234], ["Mo", 0.039, 0.7626, 0.0582], ["Te", 0.7063, 0.4276, 0.9928], ["Te", 0.7075, 0.4232, 0.1242], ["Mo", 0.0399, 0.2632, 0.0579], ["Te", 0.705, 0.9265, 0.9924], ["Te", 0.7072, 0.9295, 0.1248], ["O", 0.0619, 0.8373, 0.6889], ["La", 0.4597, 0.2274, 0.78], ["La", 0.155, 0.9284, 0.2862], ["O", 0.4495, 0.669, 0.685], ["O", 0.8336, 0.5952, 0.7074], ["La", 0.1416, 0.1804, 0.5438], ["O", 0.6929, 0.3684, 0.6445], ["O", 0.7722, 0.2147, 0.4419], ["N", 0.0057, 0.2064, 0.2366], ["Al", 0.1189, 0.594, 0.2756], ["O", 0.3652, 0.3052, 0.379], ["La", 0.6244, 0.0905, 0.5066], ["O", 0.4414, 0.3952, 0.6974], ["O", 0.9692, 0.1207, 0.6036], ["Al", 0.7139, 0.6404, 0.4433], ["O", 0.7561, 0.9547, 0.3343], ["O", 0.9078, 0.6074, 0.5881], ["O", 0.9622, 0.2848, 0.3332], ["La", 0.0595, 0.6486, 0.6586], ["La", 0.3167, 0.9793, 0.6065], ["N", 0.1894, 0.4401, 0.8164], ["N", 0.6223, 0.661, 0.4934], ["N", 0.0918, 0.5506, 0.5129], ["La", 0.3856, 0.4161, 0.4679], ["N", 0.1999, 0.7509, 0.2432], ["La", 0.3022, 0.4778, 0.6128], ["Al", 0.9151, 0.2147, 0.451], ["La", 0.9456, 0.9303, 0.6308], ["Al", 0.1883, 0.6328, 0.5658], ["La", 0.9555, 0.0999, 0.3189], ["La", 0.1895, 0.255, 0.8433], ["O", 0.3534, 0.6922, 0.5581], ["O", 0.0976, 0.6519, 0.8382], ["Al", 0.8527, 0.1328, 0.57], ["O", 0.3973, 0.3095, 0.8487], ["La", 0.4146, 0.814, 0.7267], ["O", 0.5727, 0.605, 0.7748], ["La", 0.5098, 0.0053, 0.8382], ["O", 0.4977, 0.5284, 0.3208], ["O", 0.3215, 0.1588, 0.2869], ["O", 0.8647, 0.4614, 0.821], ["N", 0.5472, 0.0451, 0.7525], ["O", 0.6422, 0.9253, 0.4272], ["N", 0.4128, 0.7691, 0.8176], ["O", 0.2072, 0.2018, 0.4608], ["O", 0.4153, 0.8082, 0.3782], ["La", 0.3299, 0.7163, 0.4699], ["Al", 0.0804, 0.0839, 0.4275], ["O", 0.0662, 0.9503, 0.4623], ["O", 0.1838, 0.6953, 0.7313], ["La", 0.1501, 0.8247, 0.7832], ["La", 0.0234, 0.7828, 0.5302], ["O", 0.9275, 0.4377, 0.6907], ["O", 0.2, 0.2957, 0.3085], ["La", 0.0262, 0.4574, 0.7763], ["O", 0.9569, 0.5268, 0.2641], ["Al", 0.7143, 0.0828, 0.7607], ["N", 0.8439, 0.2453, 0.7725], ["La", 0.5128, 0.1392, 0.3008], ["La", 0.7731, 0.8757, 0.498], ["O", 0.7033, 0.9626, 0.8015], ["Al", 0.9119, 0.7588, 0.7159], ["La", 0.9508, 0.2405, 0.6788], ["N", 0.3172, 0.0117, 0.8149], ["N", 0.4626, 0.9197, 0.6443], ["O", 0.4375, 0.5813, 0.8862], ["La", 0.8728, 0.4096, 0.5709], ["O", 0.8096, 0.2171, 0.6118], ["La", 0.4895, 0.3276, 0.6243], ["O", 0.2733, 0.2714, 0.6114], ["N", 0.5945, 0.3519, 0.3249], ["O", 0.4867, 0.2176, 0.4606], ["La", 0.167, 0.4339, 0.3607], ["O", 0.4854, 0.1499, 0.5624], ["O", 0.0108, 0.0854, 0.702], ["La", 0.9722, 0.8079, 0.3973], ["La", 0.2742, 0.6162, 0.8683], ["Al", 0.5149, 0.4202, 0.3592], ["O", 0.5479, 0.5724, 0.6108], ["O", 0.5375, 0.0909, 0.38], ["N", 0.4375, 0.9449, 0.4663], ["Al", 0.7783, 0.9448, 0.3959], ["O", 0.2797, 0.9167, 0.341], ["La", 0.5427, 0.699, 0.3728], ["La", 0.5975, 0.7424, 0.8375], ["La", 0.5298, 0.4596, 0.8986], ["O", 0.4904, 0.3793, 0.5368], ["O", 0.1815, 0.371, 0.6904], ["La", 0.6089, 0.1222, 0.6675], ["N", 0.7043, 0.9831, 0.5536], ["La", 0.3396, 0.4767, 0.7508], ["O", 0.1482, 0.469, 0.266], ["N", 0.9238, 0.0773, 0.4242], ["N", 0.1703, 0.7546, 0.4262], ["La", 0.6165, 0.6206, 0.691], ["Al", 0.2548, 0.2006, 0.3371], ["La", 0.3181, 0.0301, 0.4308], ["O", 0.3928, 0.1349, 0.6686], ["O", 0.1302, 0.9824, 0.5804], ["La", 0.876, 0.9659, 0.7607], ["O", 0.1765, 0.7656, 0.5833], ["Al", 0.7816, 0.4336, 0.6973], ["N", 0.6026, 0.2256, 0.8367], ["O", 0.9381, 0.785, 0.7795], ["N", 0.1216, 0.0563, 0.3632], ["O", 0.3539, 0.5644, 0.4163], ["N", 0.2365, 0.4048, 0.5286], ["O", 0.0535, 0.3707, 0.4376], ["Al", 0.7469, 0.3072, 0.8005], ["Al", 0.2548, 0.7748, 0.3681], ["O", 0.6865, 0.3628, 0.7491], ["O", 0.1309, 0.5275, 0.6148], ["N", 0.8637, 0.6514, 0.4667], ["O", 0.6761, 0.1939, 0.2542], ["N", 0.696, 0.6288, 0.8693], ["O", 0.2566, 0.2524, 0.7691], ["La", 0.5373, 0.8081, 0.6031], ["O", 0.5972, 0.5049, 0.411], ["La", 0.8075, 0.559, 0.3018], ["O", 0.7017, 0.348, 0.5192], ["La", 0.9906, 0.5537, 0.4374], ["N", 0.8086, 0.814, 0.6958], ["Al", 0.1648, 0.3384, 0.2495], ["La", 0.2238, 0.1893, 0.6906], ["O", 0.6719, 0.5385, 0.2306], ["La", 0.7676, 0.5782, 0.8041], ["N", 0.9447, 0.2418, 0.5193], ["Al", 0.5359, 0.2732, 0.519], ["Al", 0.5212, 0.9537, 0.408], ["O", 0.172, 0.63, 0.3365], ["O", 0.9692, 0.7783, 0.3118], ["N", 0.7627, 0.7847, 0.4045], ["O", 0.8486, 0.4966, 0.3733], ["O", 0.7592, 0.0559, 0.7023], ["N", 0.9902, 0.039, 0.8449], ["La", 0.6955, 0.5813, 0.5522], ["O", 0.8515, 0.8074, 0.5605], ["La", 0.675, 0.3171, 0.4082], ["La", 0.4594, 0.3954, 0.2524], ["O", 0.2967, 0.3783, 0.2143], ["La", 0.8812, 0.3077, 0.2591], ["Al", 0.0946, 0.3994, 0.504], ["H", 0.1697, 0.7396, 0.2082], ["H", 0.988, 0.1494, 0.2076], ["H", 0.2948, 0.7875, 0.2406], ["H", 0.7051, 0.6069, 0.2076], ["H", 0.991, 0.9642, 0.8606], ["H", 0.0116, 0.5973, 0.8494], ["H", 0.9196, 0.0441, 0.8626], ["H", 0.2939, 0.0443, 0.8455]]}, "definitions": "The barrier for holes is the channel's valence edge less the insulator's, and that for electrons is the insulator's conduction edge less the channel's. By our own rule, the glass's valence edge passes over one filled level for every 20 anions, which in oxides usually puts it 0.2 to 0.7 eV under the highest, and with nitrogen can put it further. Its conduction edge passes over up to as many empty levels that are spread over fewer than ten atoms.", "notes_on_the_results": {"why_null": "Most of this design's stacks have no gap, so charge can cross their interfaces and pin the line-up. The mean barriers are left null, as are those of each stack with no gap."}, "run_times": ["r²SCAN and HSE06 on the channel in our DFT code, 2 runs (3 to 12 atoms): 17 to 235 s each on 16 vCPUs (AMD EPYC, Intel Xeon).", "melt, quench and vibrations of the glass with PET-MAD, 6 runs (99 atoms): 1,739 to 2,345 s each on 4 vCPUs (AMD EPYC).", "r²SCAN relaxation of the glass in our DFT code, 6 runs (99 atoms): 188 to 431 s each on 16 vCPUs (AMD EPYC).", "levels of the glass in our DFT code, once with HSE06 and twice with dielectric-dependent PBE0, 6 runs (99 atoms): 230 to 363 s each on 16 vCPUs (AMD EPYC).", "melt and quench of the film with PET-MAD, 16 runs (150 atoms): 1,892 to 2,724 s each on 4 vCPUs (AMD EPYC).", "relaxation of the sheet on the film with PET-MAD and D3, 16 runs (186 atoms): 389 to 907 s each on 4 vCPUs (AMD EPYC).", "r²SCAN+rVV10 relaxation of the stack in our DFT code, 16 runs (186 atoms): 154 to 288 s each on 16 vCPUs (AMD EPYC, Intel Xeon)."]}